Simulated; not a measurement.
{"formula": "KOs2O6", "space_group": "Fd-3m", "property": "altermagnetism and spin splitting", "method": {"name": "r²SCAN", "program": "dft", "known_error": "Its classing of a given order agreed with a second analysis for all 137 antiferromagnets in our tests, so it is as sure as the calculated order and structure."}, "notes": ["These values belong to the calculated collinear order, which may well not be the real one, and another order would have others.", "The values leave out spin–orbit coupling.", "The remaining notes are on the crystal's structure and ground state.", "A real form can lie above another if it is made at high pressure or temperature. DFT can also misrank two forms, as r²SCAN puts rutile above anatase, and hcp Co above bcc.", "Without a U, r²SCAN can turn an insulating oxide or halide with moments into a metal.", "The magnetic orders were compared without spin–orbit coupling, which is strong on Os, and can change which is lowest.", "r²SCAN can give a metal moments that are too large, or that the real one lacks, and can choose the wrong order."], "caution": "Some of these results are doubtful; see the notes after them.", "structure": {"origin_choice": 2, "cell": {"a": 10.088}, "sites": [["K", "8a", 0.125, 0.125, 0.125], ["Os", "16d", 0.5, 0.5, 0.5], ["O", "48f", 0.433, 0.125, 0.125]], "relaxed_in": "r²SCAN", "starting_structure": "a measured one from the Crystallography Open Database"}, "values": {"is_altermagnet": false, "largest_spin_moment_within_a_sphere_μB": 0.66, "best_other_order_less_best_altermagnet_meV_per_magnetic_atom": null}, "ground_state": {"method": "r²SCAN", "program": "dft", "energy_above_hull_meV_per_atom": 20, "magnetic_order": "antiferromagnetic"}, "notes_on_the_results": {"notes": ["In the calculated order, spins are opposed in 2/3 of the Os–Os pairs at 3.57 Å. The real crystal's pattern can be another.", "It isn't an altermagnet, since a translation takes one spin's atoms to the other's, which makes the two spins' bands the same at every k-point. Of the orders that were searched, the best altermagnet lies within 4 meV per Os of it, which is too close to rank. That compares the best order of each sort on the structure and k-points of the search's rougher runs, and so leaves out what each gains by relaxing. The two oppose about the same shares of the near pairs of spins, so a list of orders by those shares may show them as one.", "The remaining notes are on the crystal's structure and ground state.", "The crystal lies 20 meV per atom above another structure of this formula, one from the Materials Project in space group P-1.", "In its magnetic order, a distortion shifts atoms by up to 0.09 Å, which is averaged out in the structure that is given.", "Spin–orbit coupling takes the ground state's density of states at the Fermi level from 0.25 to 0.33 per eV per atom."]}}